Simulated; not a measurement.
{"material": "amorphous Si₉₄Sr₆ oxynitride with 39% N", "family": "silicate glasses and oxynitrides", "design": {"base": "Si", "second": "Sr", "second_percent": 6, "third": null, "third_percent": 0, "fourth": null, "fourth_percent": 0, "nitrogen": 39}, "nominal_atomic_percent": {"N": 24.13, "O": 37.75, "Si": 35.83, "Sr": 2.29}, "method": "One cell of this glass, which learned potentials quenched from the melt and DFT then relaxed. One cell's values scatter about the glass's. Springs kept the hot anions from pairing. So fast a quench leaves more disorder than a real glass has, and the composition may really crystallise or unmix. VASP then calculated the cells in r²SCAN+rVV10 at one k-point, without spin. A cell counts as relaxed if no force is over 0.15 eV/Å. A learned potential proposes how the ions follow a strain or a field, and directions in which it slides are pinned. That can leave one cell's modulus a fifth too high. The moduli are Voigt's averages, an upper bound. Neighbours are counted within 1.32 times the cation's usual distance to its three nearest anions, and their means are over the cations. The mean bond length averages each kind of bond's median. The formation energy is from the elements' crystals and molecules, whose runs had their own cutoff and k-meshes, with no correction. The electrons' responses are plain r²SCAN's. The spectrum is of independent electrons on a finer mesh, with the empty bands raised by HSE06's shift. Tauc's line is fitted where α is 30,000 to 200,000 per cm, and no gap is given where it ends well below the cells' lowest transitions. The index is at 633 nm, from ε∞ in a finite field, with that spectrum's dispersion.", "check_against_measurements": {"summary": "Against measurements on dense films and bulk glasses of oxides and oxynitrides, this method's mean error, and its root-mean-square error in a change, were: density 1% low and 5% (45 cases); Young's modulus 18% low and 21% (29 cases); index 1% high and 3% (34 cases); dielectric constant κ 3% low and 37% (76 cases); Tauc gap 13% low and 23% (31 cases, and 1 with no value). Over amorphous materials of all sorts, they were 1% high and 2% for 50 bond lengths, and 1% high and 13% for 53 coordination numbers. No formation energy or thermal conductivity was compared.", "properties": {"density": {"bar": "met", "least_change_taken_as_resolved": "12%"}, "Young's modulus": {"bar": "missed, with an error in a change of 21% (23% among films), against a bar of 11% and 64% for predicting no change", "least_change_taken_as_resolved": "26%"}, "refractive index": {"bar": "missed, with an error in a change of 4.1% among films, against a bar of 3.5% and 19% for predicting no change", "least_change_taken_as_resolved": "7%"}, "dielectric constant κ": {"bar": "missed, with an error in a change of 37% (45% among films), against a bar of 15% and 90% for predicting no change", "least_change_taken_as_resolved": "57%"}, "Tauc gap": {"bar": "missed, with an error in a change of 23%, against a bar of 9% and 39% for predicting no change", "least_change_taken_as_resolved": "26%"}, "mean bond length": {"bar": "missed, with an error in a change of 2.7% among films, against a bar of 2% and 22% for predicting no change", "least_change_taken_as_resolved": "4%"}, "mean coordination number": {"bar": "missed, with an error in a change of 13% (15% among films), against a bar of 10% and 69% for predicting no change", "least_change_taken_as_resolved": "17%"}}}, "atoms_in_the_cell": {"N": 24, "O": 38, "Si": 36, "Sr": 2}, "density_g_per_cm3": 2.553, "youngs_modulus_gpa": 111.269, "mean_coordination": 4.132, "mean_bond_length_angstrom": 1.761, "formation_energy_ev_per_atom": -2.142, "static_dielectric_constant": 5.134, "refractive_index": 1.647, "tauc_gap_ev": 5.552, "bulk_modulus_gpa": 62.072, "shear_modulus_gpa": 46.314, "electronic_dielectric_constant": 2.664, "hse06_gap_between_levels_at_gamma_ev": 4.646, "failures": [], "structure_from_the_learned_potential": {"cubic_cell_side_angstrom": 11.148, "positions_angstrom": {"N": [[10.807, 5.404, 0.416], [2.886, 5.807, 7.451], [9.092, 9.969, 2.346], [6.429, 8.878, 2.194], [8.12, 2.886, 2.57], [8.558, 0.132, 8.893], [6.695, 1.445, 7.152], [1.629, 6.341, 5.026], [5.795, 10.08, 10.968], [1.324, 9.31, 8.848], [5.7, 6.356, 8.321], [7.012, 5.638, 3.935], [0.626, 7.33, 7.053], [7.968, 8.156, 8.505], [8.24, 8.508, 0.098], [10.826, 8.158, 1.229], [4.923, 6.25, 5.758], [10.286, 9.558, 7.852], [2.466, 3.633, 3.928], [6.181, 8.467, 6.432], [4.019, 8.223, 9.403], [4.705, 1.832, 3.224], [1.758, 7.188, 10.641], [6.569, 10.378, 4.208]], "O": [[8.407, 3.651, 0.04], [5.195, 3.873, 4.65], [10.393, 7.499, 9.669], [4.053, 10.441, 2.622], [7.02, 1.19, 0.991], [1.288, 5.71, 2.607], [1.404, 4.844, 9.335], [8.209, 8.589, 4.53], [0.423, 1.879, 4.604], [11.134, 0.722, 9.306], [9.473, 1.349, 6.388], [10.573, 10.573, 4.861], [2.155, 3.15, 7.466], [9.43, 1.473, 0.205], [7.778, 6.184, 6.592], [3.975, 5.625, 10.182], [4.079, 1.579, 8.218], [6.005, 1.417, 9.851], [4.612, 8.474, 4.191], [3.093, 10.115, 10.513], [0.428, 3.252, 2.2], [3.964, 5.786, 3.408], [0.805, 0.399, 6.887], [4.719, 3.915, 7.344], [2.185, 4.557, 0.556], [8.022, 10.288, 6.69], [5.151, 10.527, 8.451], [8.649, 5.482, 1.898], [3.285, 8.299, 6.377], [5.935, 7.334, 10.986], [8.943, 4.373, 4.564], [8.463, 5.97, 10.3], [9.884, 6.539, 5.179], [4.316, 1.036, 0.72], [3.735, 2.044, 5.699], [2.154, 1.239, 2.564], [0.266, 4.769, 6.837], [10.121, 10.207, 10.871]], "Si": [[2.249, 7.067, 6.5], [9.588, 9.254, 0.935], [5.266, 9.611, 3.24], [0.136, 7.082, 0.102], [1.633, 4.624, 7.766], [3.97, 2.828, 4.283], [6.578, 8.714, 0.502], [8.136, 4.454, 3.07], [4.58, 9.809, 9.795], [8.227, 0.892, 7.345], [8.332, 5.793, 5.124], [6.887, 7.254, 7.465], [3.66, 2.673, 7.166], [8.652, 7.519, 9.955], [0.083, 8.264, 8.334], [4.73, 7.945, 5.696], [5.782, 0.668, 0.113], [9.764, 0.451, 10.17], [0.119, 6.111, 5.919], [5.336, 5.448, 4.312], [9.083, 5.072, 0.379], [0.824, 4.642, 1.448], [10.91, 0.74, 5.62], [2.391, 5.36, 3.762], [1.315, 2.433, 3.345], [3.767, 0.895, 2.263], [2.451, 8.685, 9.959], [5.583, 0.98, 8.345], [0.43, 10.724, 8.232], [4.581, 5.507, 7.269], [7.765, 9.481, 3.125], [2.379, 5.548, 10.44], [8.664, 9.716, 8.148], [7.197, 9.456, 5.513], [8.235, 2.306, 1.003], [4.943, 6.871, 9.782]], "Sr": [[6.866, 1.8, 4.452], [10.853, 8.64, 3.723]]}}, "structure_relaxed_by_dft": {"cubic_cell_side_angstrom": 11.149, "positions_angstrom": {"N": [[10.804, 5.396, 0.41], [2.885, 5.806, 7.456], [9.094, 9.969, 2.359], [6.429, 8.868, 2.194], [8.12, 2.898, 2.569], [8.568, 0.135, 8.894], [6.691, 1.44, 7.146], [1.635, 6.334, 5.029], [5.797, 10.085, 10.972], [1.329, 9.306, 8.846], [5.7, 6.351, 8.321], [7.008, 5.66, 3.928], [0.63, 7.337, 7.046], [7.973, 8.158, 8.506], [8.242, 8.522, 0.099], [10.812, 8.147, 1.233], [4.919, 6.25, 5.757], [10.289, 9.556, 7.867], [2.471, 3.627, 3.912], [6.176, 8.471, 6.438], [4.024, 8.222, 9.414], [4.718, 1.811, 3.231], [1.759, 7.19, 10.646], [6.573, 10.37, 4.204]], "O": [[8.39, 3.656, 0.036], [5.203, 3.879, 4.624], [10.396, 7.5, 9.669], [4.054, 10.433, 2.605], [7.024, 1.191, 0.993], [1.26, 5.698, 2.618], [1.403, 4.837, 9.346], [8.208, 8.571, 4.543], [0.418, 1.862, 4.591], [11.142, 0.721, 9.304], [9.472, 1.361, 6.399], [10.533, 10.57, 4.882], [2.155, 3.148, 7.466], [9.431, 1.485, 0.2], [7.78, 6.192, 6.59], [3.975, 5.623, 10.187], [4.072, 1.567, 8.218], [6.01, 1.418, 9.846], [4.607, 8.488, 4.197], [3.09, 10.113, 10.525], [0.415, 3.241, 2.2], [3.953, 5.794, 3.399], [0.805, 0.395, 6.879], [4.716, 3.912, 7.341], [2.184, 4.56, 0.573], [8.03, 10.283, 6.686], [5.151, 10.523, 8.454], [8.647, 5.495, 1.894], [3.293, 8.3, 6.395], [5.945, 7.339, 10.976], [8.938, 4.395, 4.564], [8.464, 5.98, 10.303], [9.888, 6.547, 5.176], [4.323, 1.047, 0.716], [3.747, 2.047, 5.694], [2.165, 1.248, 2.554], [0.258, 4.779, 6.848], [10.131, 10.219, 10.889]], "Si": [[2.255, 7.067, 6.502], [9.59, 9.26, 0.944], [5.272, 9.612, 3.236], [0.138, 7.079, 0.108], [1.632, 4.623, 7.772], [3.98, 2.823, 4.273], [6.583, 8.717, 0.5], [8.137, 4.466, 3.069], [4.578, 9.807, 9.802], [8.222, 0.896, 7.352], [8.326, 5.824, 5.114], [6.886, 7.256, 7.471], [3.66, 2.666, 7.166], [8.65, 7.529, 9.962], [0.089, 8.26, 8.336], [4.731, 7.944, 5.698], [5.789, 0.672, 0.111], [9.772, 0.453, 10.172], [0.122, 6.118, 5.918], [5.33, 5.46, 4.302], [9.081, 5.074, 0.374], [0.812, 4.632, 1.45], [10.9, 0.743, 5.625], [2.386, 5.358, 3.759], [1.313, 2.429, 3.341], [3.776, 0.894, 2.257], [2.454, 8.682, 9.958], [5.583, 0.977, 8.341], [0.441, 10.721, 8.233], [4.579, 5.504, 7.27], [7.767, 9.462, 3.127], [2.38, 5.548, 10.451], [8.669, 9.719, 8.152], [7.19, 9.455, 5.516], [8.235, 2.311, 1.005], [4.945, 6.865, 9.781]], "Sr": [[6.884, 1.807, 4.451], [10.867, 8.64, 3.732]]}}, "run_times": ["melt and quench on the learned potential PET-MAD-S 1.6 (with VASP's single points, to correct its pressure), 6 runs (99 to 100 atoms): 3,625 to 7,124 s each on 4 vCPUs (AMD EPYC, Intel Xeon).", "r²SCAN+rVV10 relaxation in VASP, 6 runs (99 to 100 atoms): 233 to 699 s each on 16 vCPUs (AMD EPYC).", "r²SCAN response to a field in VASP, 4 runs (99 to 100 atoms): 870 to 1,582 s each on 16 vCPUs (AMD EPYC).", "r²SCAN response to a field in VASP (again, by damped steps, as the Born charges had missed their sum rule) (100 atoms): 2,445 s on 16 vCPUs (AMD EPYC).", "r²SCAN+rVV10 force constants in VASP, 4 runs (99 to 100 atoms): 522 to 608 s each on 16 vCPUs (AMD EPYC, Intel Xeon).", "r²SCAN+rVV10 elastic constants in VASP, 6 runs (99 to 100 atoms): 668 to 1,102 s each on 16 vCPUs (AMD EPYC).", "HSE06 levels in VASP, 4 runs (99 to 100 atoms): 113 to 273 s each on 16 vCPUs (AMD EPYC).", "r²SCAN optical spectrum in VASP, 4 runs (99 to 100 atoms): 523 to 1,434 s each on 16 vCPUs (AMD EPYC)."]}